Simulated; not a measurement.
{"formula": "MoS2", "space_group": "P6_3/mmc", "property": "a dopant's or impurity's charge states, levels and formation energy", "of": {"defect": "Hf on Mo's site"}, "series": ["Guests on Mo's site in MoS2 (P6_3/mmc)", "Hf on Mo's site in different crystals"], "results": {"r²SCAN+rVV10": {"method": {"name": "r²SCAN+rVV10 supercell at one k-point, searched from several starting structures in PBEsol, corrected for its size, and set against HSE06's band edges, with the energies of the states that are stable or nearly so from a larger supercell of 114 atoms at four k-points", "program": "VASP 6.6.1 for the supercells and the alignment of the band edges, and our DFT code for the host's permittivities, gap in HSE06 and competing phases, with our own scripts for the search, the relaxations and the size correction", "known_error": "As it's run here, against 33 measured levels of 4d and 5d metals on a site (21 in Si or Ge), this method was 0.18 eV off on average, or 14% of the gap (35% at worst), and mostly too high, where guessing mid-gap is 26% off. Any that it didn't find in the gap (5) count as at its edge. That passed our mark. The tests of the method as it's run here weren't blind: the calculation, and our rules for which values count, were refined after results on those cases had been seen, though nothing was fitted to them. Formation energies were checked only for 8 interstitial 3d metals in Si, and were 0.43 eV (16%) from measured ones on average, and mostly too low.", "formation_energies": "They are VASP's, all raised by 0.02 eV, which is our DFT code's difference from it on single points at a charge of −2, each with its own elements. That is because VASP's PAW files here are lighter."}, "values": {"host_band_gap_in_HSE06_eV": 1.48, "stable_charges": [0, -1, -2], "transition_levels": [{"charges": "0/-1", "above_valence_band_eV": 0.32, "below_conduction_band_eV": 1.16}, {"charges": "-1/-2", "above_valence_band_eV": 0.66, "below_conduction_band_eV": 0.82}], "formation_energy_with_fermi_level_at_valence_band_top_eV": {"+1": 2.21, "0": 1.67, "-1": 1.99, "-2": 2.65}, "formation_energy_with_fermi_level_in_mid_gap_eV": 1.17, "growth_for_these_energies": {"favours_the_defect": "most", "chemical_potentials_from_elements_at_0_K_eV": {"Hf": -2.44, "Mo": 0.0}, "in_equilibrium_with": ["solid HfS₂ from the Materials Project"]}, "unpaired_electrons": {"0": 0, "-1": 1, "-2": 0}, "capture_of_a_carrier": {"check_of_the_relaxation_energy": {"method": "r²SCAN+rVV10 in VASP, on its own structures, corrected for each cell's size", "in_the_first_supercell_at_one_k_point_eV": 0.03, "in_114_atoms_with_four_k_points_eV": 0.01}, "charge_before": -1, "captures": "electron", "zero_phonon_line_eV": 0.82, "relaxation_energy_eV": 0.03, "mean_phonon_energy_meV": null, "huang_rhys_factor": null, "classical_barrier_to_nonradiative_capture_eV": null, "emission_peak_if_radiative_eV": 0.79, "emission_width_at_300_K_eV": 0.09}}, "bader_charges": {"method": "Bader's partition of r²SCAN+rVV10's density in our DFT code, on VASP's structures and spins, in units of e. They are usually much smaller than formal charges.", "by_the_cell's_charge": {"0": {"guest": 1.95, "atom_that_it_replaces": 1.32, "nearest_neighbours": [{"element": "S", "count": 6, "mean_charge": -0.78, "in_the_perfect_crystal": -0.66}]}, "−1": {"guest": 1.93, "atom_that_it_replaces": 1.32, "nearest_neighbours": [{"element": "S", "count": 6, "mean_charge": -0.81, "in_the_perfect_crystal": -0.66}]}, "−2": {"guest": 1.9, "atom_that_it_replaces": 1.32, "nearest_neighbours": [{"element": "S", "count": 6, "mean_charge": -0.83, "in_the_perfect_crystal": -0.66}]}}}, "second_code": {"method": "Our DFT code repeated the stable states in r²SCAN+rVV10 as single points on VASP's structures and spins, with its own PAW files and its own energies of the elements. It then searched each for a lower electronic state, with the spin free and the atoms held. The structures, the band edges, any change in a larger supercell and any hydrogen-like estimate are taken from the first calculation, so those aren't checked.", "levels_above_valence_band": {"(0/−1)": {"VASP_eV": 0.32, "dft_eV": 0.31, "difference_as_percent_of_the_gap": -0.5}, "(−1/−2)": {"VASP_eV": 0.66, "dft_eV": 0.64, "difference_as_percent_of_the_gap": -1.3}}, "formation_energy_from_the_elements_in_mid_gap": {"VASP_eV": -1.29, "dft_eV": -1.27, "difference_as_percent": 1.7}, "search_by_charge": {"0": "It found no state more than 0.05 eV lower.", "−1": "It found no state more than 0.05 eV lower.", "−2": "It found no state more than 0.05 eV lower."}}, "g0w0": {"method": "Our DFT code ran G₀W₀ from r²SCAN, without spin–orbit coupling, on the host's own cell, with a k-mesh of 5×5×2, and on the defect's closed shells, with the supercell's 54 sites and one k-point. A closed shell's quasiparticle gives the level with the atoms held, and our own code corrects that for the cell's size, taking its charge as a point. It also adds the change that treating the layers as dielectric slabs makes to r²SCAN+rVV10's level in that cell. VASP's energy of the relaxation that follows is added where an electron leaves, and subtracted where one arrives. A level that takes several electrons at once is the mean of its steps. These levels weren't converged in the cell's size or checked against measurements, and a d or f level can depend strongly on the functional from which G₀W₀ starts.", "host's_gap_eV": 1.41, "levels": {"(0/−1)": {"r²SCAN+rVV10's_level_as_percent_of_HSE06's_gap": 22, "G₀W₀'s_level_above_its_valence_band_eV": 0.24, "as_percent_of_its_gap": 17, "steps": [{"from_charge": 0, "to_charge": -1, "G₀W₀'s_level_with_the_atoms_held_eV": 0.2, "r²SCAN+rVV10's_relaxation_energy_eV": 0.02, "change_in_a_larger_supercell_eV": 0.06}]}, "(−1/−2)": {"r²SCAN+rVV10's_level_as_percent_of_HSE06's_gap": 45, "G₀W₀'s_level_above_its_valence_band_eV": 0.61, "as_percent_of_its_gap": 43, "steps": [{"from_charge": -2, "to_charge": -1, "G₀W₀'s_level_with_the_atoms_held_eV": 0.58, "r²SCAN+rVV10's_relaxation_energy_eV": 0.01, "change_in_a_larger_supercell_eV": 0.02}]}}}}, "HSE06": {"method": {"name": "HSE06 supercell at one k-point, with the atoms relaxed from where r²SCAN+rVV10 left them after a search in PBEsol, and corrected for its size, with r²SCAN+rVV10's changes of energy in a larger supercell of 114 atoms at four k-points", "program": "Our DFT code, after the semilocal runs in VASP 6.6.1, with our own scripts for the search, the relaxations and the size correction", "known_error": "As it's run here, against 33 measured levels of 4d and 5d metals on a site (21 in Si or Ge), this method was 0.12 eV off on average, or 10% of the gap (32% at worst), and mostly too high, where guessing mid-gap is 26% off. Any that it didn't find in the gap (6) count as at its edge. That passed our mark. The tests of the method as it's run here weren't blind: the calculation, and our rules for which values count, were refined after results on those cases had been seen, though nothing was fitted to them."}, "values": {"host_band_gap_eV": 1.35, "stable_charges": [0, -1, -2], "transition_levels": [{"charges": "0/-1", "above_valence_band_eV": 0.12, "below_conduction_band_eV": 1.23}, {"charges": "-1/-2", "above_valence_band_eV": 0.47, "below_conduction_band_eV": 0.88}], "capture_of_a_carrier": {"check_of_the_relaxation_energy": {"method": "r²SCAN+rVV10 in VASP, on its own structures, corrected for each cell's size", "in_the_first_supercell_at_one_k_point_eV": 0.03, "in_114_atoms_with_four_k_points_eV": 0.01}, "charge_before": -1, "captures": "electron", "zero_phonon_line_eV": 0.88, "relaxation_energy_eV": 0.02, "mean_phonon_energy_meV": null, "huang_rhys_factor": null, "classical_barrier_to_nonradiative_capture_eV": null, "emission_peak_if_radiative_eV": 0.86, "emission_width_at_300_K_eV": 0.07}}}, "DD-RSH-CAM": {"method": {"name": "DD-RSH-CAM supercell at one k-point, with the atoms relaxed from where r²SCAN+rVV10 left them after a search in PBEsol, and corrected for its size, with r²SCAN+rVV10's changes of energy in a larger supercell of 114 atoms at four k-points", "program": "Our DFT code, after the semilocal runs in VASP 6.6.1, with our own scripts for the search, the relaxations and the size correction", "known_error": "As it's run here, against 31 measured levels of 4d and 5d metals on a site (21 in Si or Ge), this method was 0.17 eV off on average, or 13% of the gap (32% at worst), and mostly too high, where guessing mid-gap is 25% off. Any that it didn't find in the gap (6) count as at its edge. That passed our mark. It gave no value for 2 more. The tests of the method as it's run here weren't blind: the calculation, and our rules for which values count, were refined after results on those cases had been seen, though nothing was fitted to them."}, "values": {"host_band_gap_eV": 1.38, "stable_charges": [0, -1, -2], "transition_levels": [{"charges": "0/-1", "above_valence_band_eV": 0.15, "below_conduction_band_eV": 1.22}, {"charges": "-1/-2", "above_valence_band_eV": 0.51, "below_conduction_band_eV": 0.87}], "capture_of_a_carrier": {"check_of_the_relaxation_energy": {"method": "r²SCAN+rVV10 in VASP, on its own structures, corrected for each cell's size", "in_the_first_supercell_at_one_k_point_eV": 0.03, "in_114_atoms_with_four_k_points_eV": 0.01}, "charge_before": -1, "captures": "electron", "zero_phonon_line_eV": 0.87, "relaxation_energy_eV": 0.02, "mean_phonon_energy_meV": null, "huang_rhys_factor": null, "classical_barrier_to_nonradiative_capture_eV": null, "emission_peak_if_radiative_eV": 0.85, "emission_width_at_300_K_eV": 0.07}}}}, "agreement": "The functionals r²SCAN+rVV10, HSE06 and DD-RSH-CAM agree that this defect can turn negative (an acceptor level), and that it is stable at a charge of 0, −1 and −2. A level counts here however deep it is, and needn't dope the crystal. Of the levels that can be compared, (0/−1) differs most: r²SCAN+rVV10, HSE06 and DD-RSH-CAM put it 22%, 9% and 11% of the way up their gaps, and differ by 13% of the gap. These results aren't independent: the hybrids start from r²SCAN+rVV10's structures and spins, or from each other's, and try no other charge, and r²SCAN+rVV10 takes HSE06's band edges.", "formation_energy_from_the_elements_in_mid_gap": {"about": "The guest comes from its element at 0 K, and any atom that it replaces returns to its own, so no compound limits their chemical potentials. The Fermi level is in the middle of HSE06's gap, and each method has its own lowest charge there. The elements have r²SCAN's structures and magnetic orders in each method, but for weak moments and moves worth under 0.05 eV, and any change that r²SCAN found in a larger supercell is added in each. Unless it's noted otherwise, the r²SCAN and rev-vdW-DF2 values are VASP's, shifted by our DFT code's difference from it on single points in r²SCAN. The HSE06 value comes from the same code and supercells as its levels, with no dispersion forces. The rev-vdW-DF2 value comes from single points in VASP on r²SCAN's structures and spins, at each charge within 0.5 eV of the lowest in r²SCAN. HSE06's and rev-vdW-DF2's formation energies haven't been checked against measurements. HSE06's value rests on elemental Hf and Mo, and a hybrid is poorly suited to a metal with partly filled d bands.", "r²SCAN+rVV10": {"program": "VASP, shifted towards our DFT code", "charge": -2, "energy_eV": -1.27}, "HSE06": {"program": "our DFT code", "charge": -2, "energy_eV": -1.31, "by_charge_with_fermi_level_at_valence_band_top_eV": {"0": -0.55, "−1": -0.43, "−2": 0.04}}, "rev-vdW-DF2": {"program": "VASP, shifted towards our DFT code", "charge": -2, "energy_eV": -1.14}, "agreement": {"on_the_sign": "they agree", "spread_eV": 0.17, "spread_as_percent_of_the_mean_size": 14}}, "explaining_quantities": {"about": "These are for the first supercell, and the charges that came out stable, except those whose energy is only an estimate. Each functional relaxes from the last one's structure, and stops once it's predicted to gain under 8 meV more (16 in r²SCAN, after its first step), so distances may be a few hundredths of an Å off its own minimum, or still the last one's. One k-point can split bonds that should be equal, by as much as 6% for a soft centre in a narrow gap, and so a splitting of that size doesn't show a real distortion. A guest's move off its site may be false too. Orbitals are Kohn–Sham ones at the supercell's one k-point, which misses the band edges, and count from that functional's own valence-band top with no correction for the cell's charge, so they aren't transition levels. The nearest atoms needn't all be bonded.", "host_band_edges_on_r²SCAN+rVV10's_structure_with_the_mean_potentials_aligned": {"r²SCAN+rVV10": {"valence_band_top_eV": 0.0, "conduction_band_bottom_eV": 1.02}, "HSE06": {"valence_band_top_eV": -0.29, "conduction_band_bottom_eV": 1.19}}, "host_static_permittivity_in_r²SCAN_principal_values": [5.8, 14.8, 14.8], "r²SCAN+rVV10": {"moments_and_shares": "within VASP's atomic spheres", "nearest_atoms_of_the_replaced_atom_Å": {"S": [2.4, 2.4, 2.4, 2.4, 2.4, 2.41]}, "by_charge": {"0": {"no_atom_moved_in_this_functional": true, "nearest_atoms_Å": {"S": [2.47, 2.47, 2.49, 2.49, 2.49, 2.49]}, "guest_off_its_site_Å": 0.01, "largest_move_of_a_host_atom_Å": 0.09, "the_cell's_moment_μB": 0, "highest_filled_orbital": {"eV": -0.39, "percent_on_the_guest": 7}, "lowest_empty_orbital": {"eV": -0.01, "percent_on_the_guest": 6}}, "-1": {"no_atom_moved_in_this_functional": true, "nearest_atoms_Å": {"S": [2.47, 2.47, 2.49, 2.49, 2.49, 2.49]}, "guest_off_its_site_Å": 0.01, "largest_move_of_a_host_atom_Å": 0.09, "the_cell's_moment_μB": 1, "moment_on_the_guest_μB": 0.06, "highest_filled_orbital": {"eV": 0.07, "percent_on_the_guest": 7}, "lowest_empty_orbital": {"eV": 0.26, "percent_on_the_guest": 8}}, "-2": {"no_atom_moved_in_this_functional": true, "nearest_atoms_Å": {"S": [2.48, 2.48, 2.49, 2.49, 2.49, 2.49]}, "guest_off_its_site_Å": 0.01, "largest_move_of_a_host_atom_Å": 0.09, "the_cell's_moment_μB": 0, "highest_filled_orbital": {"eV": 0.41, "percent_on_the_guest": 8}, "lowest_empty_orbital": {"eV": 1.16, "percent_on_the_guest": 0}}}}, "HSE06": {"moments_and_shares": "Hirshfeld's and Voronoi's, in our DFT code", "nearest_atoms_of_the_replaced_atom_Å": {"S": [2.39, 2.39, 2.39, 2.39, 2.39, 2.39]}, "by_charge": {"0": {"nearest_atoms_Å": {"S": [2.47, 2.47, 2.48, 2.48, 2.49, 2.49]}, "guest_off_its_site_Å": 0.01, "largest_move_of_a_host_atom_Å": 0.1, "the_cell's_moment_μB": 0, "highest_filled_orbital": {"eV": -0.49, "percent_on_the_guest": 5}, "lowest_empty_orbital": {"eV": 0.23, "percent_on_the_guest": 6}}, "-1": {"nearest_atoms_Å": {"S": [2.47, 2.47, 2.49, 2.49, 2.49, 2.49]}, "guest_off_its_site_Å": 0.01, "largest_move_of_a_host_atom_Å": 0.1, "the_cell's_moment_μB": 1, "moment_on_the_guest_μB": 0.07, "highest_filled_orbital": {"eV": 0.03, "percent_on_the_guest": 6}, "lowest_empty_orbital": {"eV": 0.6, "percent_on_the_guest": 7}}, "-2": {"nearest_atoms_Å": {"S": [2.48, 2.48, 2.49, 2.48, 2.49, 2.49]}, "guest_off_its_site_Å": 0.0, "largest_move_of_a_host_atom_Å": 0.1, "the_cell's_moment_μB": 0, "highest_filled_orbital": {"eV": 0.43, "percent_on_the_guest": 7}, "lowest_empty_orbital": {"eV": 1.5, "percent_on_the_guest": 0}}}}, "DD-RSH-CAM": {"moments_and_shares": "Hirshfeld's and Voronoi's, in our DFT code", "nearest_atoms_of_the_replaced_atom_Å": {"S": [2.39, 2.39, 2.39, 2.39, 2.39, 2.39]}, "by_charge": {"0": {"nearest_atoms_Å": {"S": [2.47, 2.47, 2.49, 2.49, 2.5, 2.5]}, "guest_off_its_site_Å": 0.01, "largest_move_of_a_host_atom_Å": 0.11, "the_cell's_moment_μB": 0, "highest_filled_orbital": {"eV": -0.45, "percent_on_the_guest": 6}, "lowest_empty_orbital": {"eV": 0.3, "percent_on_the_guest": 6}}, "-1": {"nearest_atoms_Å": {"S": [2.47, 2.47, 2.49, 2.49, 2.5, 2.5]}, "guest_off_its_site_Å": 0.01, "largest_move_of_a_host_atom_Å": 0.11, "the_cell's_moment_μB": 1, "moment_on_the_guest_μB": 0.07, "highest_filled_orbital": {"eV": 0.04, "percent_on_the_guest": 6}, "lowest_empty_orbital": {"eV": 0.64, "percent_on_the_guest": 7}}, "-2": {"nearest_atoms_Å": {"S": [2.48, 2.48, 2.49, 2.49, 2.49, 2.49]}, "guest_off_its_site_Å": 0.0, "largest_move_of_a_host_atom_Å": 0.1, "the_cell's_moment_μB": 0, "highest_filled_orbital": {"eV": 0.43, "percent_on_the_guest": 7}, "lowest_empty_orbital": {"eV": 1.52, "percent_on_the_guest": 0}}}}}, "structure": {"host": {"relaxed_in": "r²SCAN+rVV10", "relaxed_by": "our DFT code", "cell": {"a": 3.173, "c": 12.436}, "sites": [["Mo", "2c", "1/3", "2/3", 0.25], ["S", "4f", "1/3", "2/3", 0.6249]], "starting_structure": "a measured one from the Crystallography Open Database"}, "defect_in_r²SCAN+rVV10": {"supercell_vectors_Å": [[9.52, 0.0, 0.0], [4.76, 8.244, 0.0], [0.0, 0.0, 12.436]], "the_16_nearest_atoms_from_the_guest_by_charge_Å": {"0": [["S", -1.65, -0.95, 1.58], ["S", -1.65, -0.95, -1.58], ["S", 1.68, -0.95, 1.58], ["S", 1.68, -0.95, -1.57], ["S", 0.01, 1.93, -1.57], ["S", 0.01, 1.93, 1.57], ["Mo", -1.6, -2.76, 0.0], ["Mo", -3.19, 0.0, 0.0], ["Mo", 1.63, -2.76, 0.0], ["Mo", 3.21, -0.01, 0.0], ["Mo", -1.58, 2.79, 0.0], ["Mo", 1.59, 2.79, 0.0], ["S", 0.02, -3.65, -1.54], ["S", 0.02, -3.65, 1.54], ["S", -3.15, 1.85, -1.54], ["S", -3.16, 1.85, 1.54]], "-1": [["S", -1.65, -0.95, 1.58], ["S", -1.65, -0.95, -1.58], ["S", 1.67, -0.95, 1.58], ["S", 1.67, -0.95, -1.58], ["S", 0.01, 1.93, 1.58], ["S", 0.01, 1.93, -1.58], ["Mo", -1.61, -2.76, 0.0], ["Mo", -3.2, 0.0, 0.0], ["Mo", 1.62, -2.76, 0.0], ["Mo", -1.58, 2.79, 0.0], ["Mo", 3.21, -0.01, 0.0], ["Mo", 1.59, 2.79, 0.0], ["S", 0.01, -3.65, -1.54], ["S", 0.01, -3.65, 1.54], ["S", -3.16, 1.84, 1.54], ["S", -3.16, 1.84, -1.54]], "-2": [["S", -1.65, -0.95, 1.59], ["S", -1.65, -0.95, -1.59], ["S", 1.66, -0.95, 1.59], ["S", 1.67, -0.95, -1.59], ["S", 0.01, 1.92, 1.59], ["S", 0.01, 1.92, -1.59], ["Mo", 1.61, -2.76, 0.0], ["Mo", -1.58, 2.78, 0.0], ["Mo", -1.61, -2.77, 0.0], ["Mo", -3.2, -0.01, 0.0], ["Mo", 1.59, 2.78, 0.0], ["Mo", 3.21, -0.01, 0.0], ["S", 0.01, -3.65, -1.54], ["S", 0.01, -3.65, 1.54], ["S", -3.16, 1.84, -1.54], ["S", -3.16, 1.84, 1.54]]}}}, "notes": {"on all the methods": ["Charges from +2 to −2 were calculated, in a supercell of 54 atoms whose images lie 9.5 Å apart. There, at one mean-value k-point, away from Γ, VASP relaxed 31 defect structures with PBEsol, and then, with r²SCAN+rVV10, the best at each charge that the defect held. A relaxation stops, often at its first step in the second functional, once it is predicted to gain under 4 meV more in the first or 8 meV in the second (16 after its first step), and that gain is counted. One that runs out of steps may have up to 50 meV left. The size correction (after Kumagai and Oba) uses a static permittivity of 5.8 to 14.8 by axis. That correction takes the crystal as uniform, and served for the search's comparisons of sites, structures and spins in PBEsol and r²SCAN+rVV10, and for relaxation energies. For the formation energies and levels it was then replaced, in each functional and supercell, by a like correction for a Gaussian charge in a stack of dielectric slabs, one for each layer, with 0.7 Å of vacuum between them and the same overall permittivities. That includes a dipole across the nearest gap between layers, whose size was matched to the far atoms' potentials. None of the tests against measurements used the slabs. Of the structures in PBEsol, 12 began from random distortions, at charges of 0, −1 and −2. Where PBEsol left other forms near the best there, the lowest few were relaxed in r²SCAN+rVV10 too. That stage found no clearly lower state that is counted.", "An electron that might trap itself beside it wasn't sought.", "Only the nearest neighbours are listed, so longer bonds may be left out.", "Every value leaves out spin–orbit coupling, which in r²SCAN+rVV10 hardly changes the host's gap. It is strong in the 5d shell of Hf, so any level or spin that involves that shell is less sure.", "The host was relaxed with its symmetry kept. On a coarser k-mesh that both codes took, VASP's gap with the supercell's PAW files differs from our DFT code's in HSE06 by +0.013 eV (+0.9%), and in DD-RSH-CAM by +0.011 eV (+0.7%).", "DD-RSH-CAM's share of exact exchange comes from the electronic permittivity in r²SCAN, and wasn't made self-consistent. Fitted to the screening in the random-phase approximation on r²SCAN's bands, its inverse range is 1.39 Å⁻¹.", "The search can still miss a lower structure. In 91 settled defects of a random sample, twelve further random starting structures at each charge that they held lowered the least energy at some Fermi level by over 0.1 eV in 11, in r²SCAN's first supercell. The median of those falls was 0.4 eV (17% of the gap), and the largest 1.9 eV. Counting unstable charges too, 27 of 424 states fell by over 0.1 eV. This record's values include no such further random structures.", "To scale any error here, 0.1 eV is 6.8% of this crystal's gap in HSE06. The tests and other runs of ours that the methods' notes cite mostly used earlier builds of the programs."], "on r²SCAN+rVV10": ["Aligned by the mean electrostatic potential, HSE06's valence-band top lies 0.29 eV below r²SCAN+rVV10's, and its conduction-band bottom 0.17 eV above r²SCAN+rVV10's, whose gap is 1.02 eV with the supercell's settings. Unless it is said below, a deep level stays put while those edges move, so its depth changes by that edge's shift.", "With r²SCAN+rVV10, VASP also relaxed the states that are stable or nearly so in a larger supercell, of 114 atoms whose images lie 13.8 Å apart, and corrected them likewise. That changed their energies by −0.15 eV at 0, −0.09 eV at −1 and −0.07 eV at −2. In that cell they and the perfect crystal were last relaxed with four k-points in place of one, which by itself changed their energies by up to 0.02 eV. The results include those changes, while the structures and the relaxation that follows a capture are the first cell's. Any other charge takes the change of the nearest one that was repeated. Counting from the valence-band top, the first cell alone gave (0/−1) at 0.26 eV; (−1/−2) at 0.64 eV.", "Where one more hole or electron leaves the structure and the other spins much as they were, the number of such carriers that are taken to move with their band edge grows by at most one, and beyond the stable charges it doesn't fall. ", "At a charge of 0, it has 6 S at 2.48 Å, where Mo had 6 S at 2.40 Å. At a charge of −1, with one unpaired electron and 77% of the atoms' spin on six Mo and one Hf, it has 6 S at 2.49 Å, where Mo had 6 S at 2.40 Å. At a charge of −2, it has 6 S at 2.49 Å, where Mo had 6 S at 2.40 Å.", "At a charge of −1 the defect can capture an electron from the conduction-band bottom, which frees 0.82 eV. The atoms then move, by 0.3 amu^½ Å in mass-weighted distance, and give 0.03 eV to phonons, so the emission peaks at 0.79 eV. They relax too little within the cell for the phonons' energy to be told from noise, but by a classical estimate the band is 0.09 eV wide at half its height at 300 K. As it came, that energy is 46 meV, for a Huang–Rhys factor of 0.6, which is only for information. The two states' parabolas cross 6.0 eV up, which is the classical barrier to capture without light. Any error in HSE06's gap passes into these energies. This isn't the light of a transition within Hf's own d or f shells, which wasn't calculated. With so little relaxation the barrier can't be told from noise either. In our tests of an earlier version of this method in GaN, emission peaks were 0.15 to 0.9 eV too low, or 4 to 26% of its gap.", "Each layer's mean position in its plane was held, since in a supercell one defect can make whole layers slide, as it couldn't in a large crystal. Where Hf has a partly filled d or f shell, its levels are less sure, since r²SCAN misplaces such a shell.", "With the Fermi level less than 0.15 eV below the conduction-band bottom its energy is below zero, so it would form until it had pushed the Fermi level back.", "At a charge of +1, where it isn't stable, the last carriers may be the band's own, which only so small a cell holds near the defect.", "The chemical potentials rest on energies at 0 K in r²SCAN+rVV10, by our DFT code, of the elements, the host and any competing phases, each relaxed within its symmetry and searched for lower magnetic states in small cells. Those phases were picked from lists of known and predicted crystals by earlier calculations and learned potentials' estimates, so one may have been missed. Unmeasured cells that seem to be only the host with a little of the guest weren't counted.", "The formation energy depends only on the difference between the two chemical potentials, and other pairs may give the same."], "on HSE06": ["Our DFT code then relaxed the perfect cell and five of the defect's structures in HSE06, on the same lattice but without dispersion forces. The perfect cell's atoms moved by up to 0.02 Å, which gained 0.14 eV, and the defect's structures were given the same moves beforehand. The valence-band top and the gap of 1.35 eV are HSE06's by our DFT code for the crystal's own cell, whose atoms were relaxed likewise, but on a k-mesh and with its symmetry kept. That narrowed the gap by 0.13 eV.", "At each structure's end our DFT code searched for a lower electronic state, with the net spin free. The atoms were held in that search, so it can miss a state that is lower only once they have moved. For the states that count it found none more than 0.03 eV lower.", "With r²SCAN+rVV10, VASP also relaxed the states that are stable or nearly so in a larger supercell, of 114 atoms whose images lie 13.8 Å apart, and corrected them likewise. That changed their energies by −0.15 eV at 0, −0.09 eV at −1 and −0.07 eV at −2. In that cell they and the perfect crystal were last relaxed with four k-points in place of one, which by itself changed their energies by up to 0.02 eV. HSE06 wasn't run in that cell, and its energies at those charges are given the same changes. Any other charge takes the change of the nearest one that was repeated.", "As the Fermi level rises through the gap, the defect's charge goes from 0 to −1, then −2. (0/−1) lies 0.12 eV above the valence-band top and 1.23 eV below the conduction-band bottom. (−1/−2) lies 0.47 eV above the valence-band top and 0.88 eV below the conduction-band bottom. No positive state was found to be stable in the gap (though the crossing (+1/0) lies only 0.46 eV inside the valence band).", "Counting from the valence-band top, the study from r²SCAN+rVV10's energies, in HSE06's gap of 1.48 eV on r²SCAN's structure, has (0/−1) at 0.32 eV; (−1/−2) at 0.66 eV.", "At a charge of 0, it has 6 S at 2.48 Å, where Mo had 6 S at 2.39 Å. At a charge of −1, with one unpaired electron and 68% of the atoms' spin on six Mo and one Hf, it has 6 S at 2.48 Å, where Mo had 6 S at 2.39 Å. At a charge of −2, it has 6 S at 2.48 Å, where Mo had 6 S at 2.39 Å.", "The defect's own relaxation in HSE06 gained 0.01 eV at +1, 0.01 eV at 0, 0.00 eV at −1 and 0.00 eV at −2.", "At a charge of −1 the defect can capture an electron from the conduction-band bottom, which frees 0.88 eV. The atoms then move, by 0.3 amu^½ Å in mass-weighted distance, and give 0.02 eV to phonons, so the emission peaks at 0.86 eV. They relax too little within the cell for the phonons' energy to be told from noise, but by a classical estimate the band is 0.07 eV wide at half its height at 300 K. As it came, that energy is 46 meV, for a Huang–Rhys factor of 0.4, which is only for information. The two states' parabolas cross 9.9 eV up, which is the classical barrier to capture without light. Any error in HSE06's gap passes into these energies. This isn't the light of a transition within Hf's own d or f shells, which wasn't calculated. With so little relaxation the barrier can't be told from noise either. This hybrid's light, as it's calculated here, wasn't checked against measurement.", "Each layer's mean position in its plane was held, since in a supercell one defect can make whole layers slide, as it couldn't in a large crystal. Where Hf has a partly filled d or f shell, its levels are less sure, since its starting structures and spins come from semilocal functionals, and a hybrid too can misplace such a shell."], "on DD-RSH-CAM": ["Our DFT code then relaxed the perfect cell and five of the defect's structures in DD-RSH-CAM, on the same lattice but without dispersion forces. The perfect cell's atoms moved by up to 0.02 Å, which gained 0.14 eV, and the defect's structures were given the same moves beforehand. The valence-band top and the gap of 1.38 eV are DD-RSH-CAM's by our DFT code for the crystal's own cell, whose atoms were relaxed likewise, but on a k-mesh and with its symmetry kept. That narrowed the gap by 0.11 eV. DD-RSH-CAM's share of exact exchange falls from 100% at short range to 8% at long range, which is the inverse of the crystal's electronic permittivity, and is half way between at 0.3 Å. Where a band edge is made of d levels whose shell isn't full, DD-RSH-CAM's gap can be far too wide: by 1 to 3 eV in the monoxides from MnO to NiO (Liu et al., 2020, J. Phys.: Condens. Matter 32, 015502). In our tests it is 0.7 eV too wide in TiO₂, whose shell is empty, and in LiCoO₂, whose cobalt has no moment, it is 6.5 eV where HSE06 gives 4.2.", "At each structure's end our DFT code searched for a lower electronic state, with the net spin free. The atoms were held in that search, so it can miss a state that is lower only once they have moved. For the states that count it found none more than 0.03 eV lower.", "With r²SCAN+rVV10, VASP also relaxed the states that are stable or nearly so in a larger supercell, of 114 atoms whose images lie 13.8 Å apart, and corrected them likewise. That changed their energies by −0.15 eV at 0, −0.09 eV at −1 and −0.07 eV at −2. In that cell they and the perfect crystal were last relaxed with four k-points in place of one, which by itself changed their energies by up to 0.02 eV. DD-RSH-CAM wasn't run in that cell, and its energies at those charges are given the same changes. Any other charge takes the change of the nearest one that was repeated.", "As the Fermi level rises through the gap, the defect's charge goes from 0 to −1, then −2. (0/−1) lies 0.15 eV above the valence-band top and 1.22 eV below the conduction-band bottom. (−1/−2) lies 0.51 eV above the valence-band top and 0.87 eV below the conduction-band bottom. No positive state was found to be stable in the gap (though the crossing (+1/0) lies only 0.40 eV inside the valence band).", "Counting from the valence-band top, the study from r²SCAN+rVV10's energies, in HSE06's gap of 1.5 eV, has (0/−1) at 0.32 eV; (−1/−2) at 0.66 eV. That puts (0/−1) 1.16 eV and (−1/−2) 0.82 eV below HSE06's conduction-band bottom.", "At a charge of 0, it has 6 S at 2.49 Å, where Mo had 6 S at 2.39 Å. At a charge of −1, with one unpaired electron and 69% of the atoms' spin on six Mo and one Hf, it has 6 S at 2.49 Å, where Mo had 6 S at 2.39 Å. At a charge of −2, it has 6 S at 2.49 Å, where Mo had 6 S at 2.39 Å.", "The defect's own relaxation in DD-RSH-CAM gained 0.01 eV at +1, 0.01 eV at 0, 0.01 eV at −1 and 0.01 eV at −2.", "At a charge of −1 the defect can capture an electron from the conduction-band bottom, which frees 0.87 eV. The atoms then move, by 0.3 amu^½ Å in mass-weighted distance, and give 0.02 eV to phonons, so the emission peaks at 0.85 eV. They relax too little within the cell for the phonons' energy to be told from noise, but by a classical estimate the band is 0.07 eV wide at half its height at 300 K. As it came, that energy is 47 meV, for a Huang–Rhys factor of 0.3, which is only for information. The two states' parabolas cross 11.2 eV up, which is the classical barrier to capture without light. Any error in DD-RSH-CAM's gap passes into these energies. This isn't the light of a transition within Hf's own d or f shells, which wasn't calculated. With so little relaxation the barrier can't be told from noise either. This hybrid's light, as it's calculated here, wasn't checked against measurement.", "Each layer's mean position in its plane was held, since in a supercell one defect can make whole layers slide, as it couldn't in a large crystal. Where Hf has a partly filled d or f shell, its levels are less sure, since its starting structures and spins come from semilocal functionals, and a hybrid too can misplace such a shell."]}, "run_times": ["HSE06 single point, with a search for lower states, in our DFT code (54 atoms): 192 s on 8 vCPUs (AMD EPYC).", "HSE06 relaxation, with a search for lower states, in our DFT code, 6 runs (54 atoms): 106 to 1,410 s each on 8 vCPUs (AMD EPYC, Intel Xeon).", "HSE06 band edges of the host in our DFT code (6 atoms): 6 s on 16 vCPUs (AMD EPYC).", "HSE06 relaxation of the host's own cell in our DFT code (6 atoms): 13 s on 8 vCPUs (AMD EPYC).", "HSE06 band edges of the host in our DFT code (6 atoms): 16 s on 8 vCPUs (Intel Xeon).", "DD-RSH-CAM single point, with a search for lower states, in our DFT code (54 atoms): 242 s on 8 vCPUs (AMD EPYC).", "DD-RSH-CAM relaxation, with a search for lower states, in our DFT code, 6 runs (54 atoms): 112 to 664 s each on 8 vCPUs (AMD EPYC, Intel Xeon).", "DD-RSH-CAM band edges of the host in our DFT code (6 atoms): 6 s on 16 vCPUs (AMD EPYC).", "DD-RSH-CAM relaxation of the host's own cell in our DFT code (6 atoms): 11 s on 8 vCPUs (AMD EPYC).", "DD-RSH-CAM band edges of the host in our DFT code (6 atoms): 17 s on 8 vCPUs (Intel Xeon).", "HSE06 single point, with a search for lower states, in our DFT code (54 atoms): 10 s on one H100.", "DD-RSH-CAM single point, with a search for lower states, in our DFT code (54 atoms): 12 s on one H100.", "HSE06 single point of a reference in our DFT code, 2 runs (1 to 2 atoms): 11 to 21 s each on 8 vCPUs (AMD EPYC).", "r²SCAN+rVV10 single point, with a search for lower states, in our DFT code, 4 runs (54 atoms): 63 to 136 s each on 8 vCPUs (AMD EPYC).", "r²SCAN+rVV10 single point of a reference in our DFT code, 2 runs (1 to 2 atoms): 4 to 7 s each on 8 vCPUs (AMD EPYC).", "G₀W₀ of the host in our DFT code (6 atoms): 5 s on 32 vCPUs (AMD EPYC).", "G₀W₀ of a doped supercell in our DFT code, 2 runs (54 atoms): 44 to 59 s each on 16 vCPUs (AMD EPYC)."]}